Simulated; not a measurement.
{"defect": "interstitial C", "place": "3.8 Å into the amorphous InGaZnO₄ from interface 2, amorphous InGaZnO₄ over amorphous Al₂O₃", "stack": "amorphous Al₂O₃ on amorphous InGaZnO₄", "series": ["interstitial C in a stack of amorphous Al₂O₃ on amorphous InGaZnO₄, by its depth at interface 2, amorphous InGaZnO₄ over amorphous Al₂O₃"], "model": "The clean cell has 270 atoms and is 11.0 × 11.0 Å in the plane. It repeats 14 Å of amorphous InGaZnO₄ and 11 Å of amorphous Al₂O₃, with no vacuum. The periodic stack has 14 Å of amorphous InGaZnO₄ and 11 Å of amorphous Al₂O₃, with two abrupt interfaces and no hydrogen. Both glasses were melted and quenched together, with walls to keep their cations from mixing, on the learned potential NEP89, and then annealed on the learned potential PET-MAD, while a restraint kept the layers from polarising along the normal. This one was chosen from 8 that r²SCAN relaxed, by their energies, gaps, built-in fields and odd coordinations. r²SCAN aged it by keeping whichever of 630 local disturbances lowered it, and relaxed its atoms and its period at a fixed area. The disorder of so small a cell leaves a built-in field of about 0.4 V/nm in the amorphous InGaZnO₄, in r²SCAN. It is one model of many possible local structures.", "method": "Plane-wave PAW DFT in our DFT code, with waves that fade out about a cutoff of 510 eV and end at 561, the one k-point (¼, ¼, ¼) and 0.01 eV of Gaussian smearing. The meta-GGA r²SCAN and the screened hybrid HSE06 each relaxed all the atoms, at a fixed lattice. The learned potential PET-MAD, which knows no charge, relaxed 78 starts near this site and proposed 31 forms. Rough neutral single points, and then the relaxed states' orbitals, suggested which charges could be stable with the Fermi level between about -0.2 and 2.9 eV on HSE06's scale below. No charge past ±4 was tried, nor past ±2 in a cell that differs from the clean one only by an O atom or an added H. r²SCAN relaxed the likeliest forms, and some that were built by rule, with the charge +4, +3, +2, +1 or 0. In each charge that it held, it also relaxed any new form among the lowest two that another learned potential found from those forms and 32 or more distortions. That search had two rounds, whose starts and forms are counted together, repeats included. The second had more and other distortions, and handed up to twice as many forms to r²SCAN. In the end, in the model of the images, one Gaussian and its dipole were replaced, unless that gave a lower energy, by three Gaussian charges of either sign, at the defect's centre and 4 Å above and below it, which add up to its own and are fitted to the far atoms' potential. The forms were then ranked again. HSE06 relaxed the lowest of them and further starts, with the charge +4, +3 or +2. Each charge's lowest state was then solved again, in every functional, with a free spin and a search for lower electronic states. A charge counts only if it stays at the defect. Its periodic images are removed by this study's own solution of Komsa and Pasquarello's model, with a Gaussian charge and a fitted dipole between layers of calculated permittivity, lined up at the far atoms. As a check, HSE06 relaxed each state again in a cell of twice the area, without that search. A layer's band edges are calculated apart, in the same functional on a k-mesh, and lined up by the potential at its inner atoms. They are the bulk material's, and lack a thin layer's confinement, though a monolayer's are those of the lone sheet. A crystal's have r²SCAN's shift from spin–orbit coupling, which nothing else has, and a glass's lie in the tails of its bands. No energy has vibrations or temperature.", "known_errors": "Against 10 measured levels of dangling bonds at Si and SiC under SiO₂, HSE06 was 0.58 eV off on average (28% of the gap). That failed our check, as it did no better between like cases than predicting no change. On Si its +1/0 levels were on average 0.31 eV too low (28%), and its 0/−1 levels 0.13 eV too high (12%). On SiC those of a C adatom over a second-layer C, which may not be the measured centre, were 2.01 eV too high (62%). Against 46 measured levels of main-group defects in bulk crystals, placed in the middle of such stacks' channels, HSE06 gave a value for 43, and was 0.13 eV off on average (7% of the gap). That missed our marks, but beat predicting no change between like cases. Against 24 measured levels of transition metals placed likewise, HSE06 was 0.18 eV off on average (13% of the gap). That passed our check. Against 9 measured levels in insulators, which are less surely assigned, HSE06 gave a value for 7, and was 0.54 eV off on average (8% of the insulator's calculated gap), mostly too low. That missed our marks, but beat predicting no change between like cases. Against 36 measured valence offsets at insulators, HSE06 was 0.73 eV off on average (36% of their size), mostly too low. That missed our marks, but beat predicting no change between like cases. HSE06's isotropic hyperfine couplings were a median of 22% from 9 measured ones. That missed our marks, but beat predicting no change between like cases. This stack's HSE06 barrier for holes from amorphous InGaZnO₄ into amorphous Al₂O₃, as a mean over its interfaces, is 1.21 eV (127%) under one laboratory's measurement, and has the opposite sign, so which side's band edge is the higher is probably wrong here. A 4×4 k-mesh moved r²SCAN's formation energies of seven defects by up to 0.03 eV (about 1%) in a stack on Si that is 12 Å wide, and a Si vacancy's by 0.18 eV (about 5%) in one of 11 Å. The search for forms had one round unless the method says two, and it can miss a lower one, above all in a glass. After one round, a harder search put some charge over 0.1 eV lower in r²SCAN in 18 of 70 random defects, by 0.55 eV on average (19% of those formation energies) and up to 1.3. After two, a third round did so in 8 of 50 others, by 0.47 eV on average (23% of those formation energies) and up to 1.0. A state with fewer than two unpaired electrons had our DFT code's light search for lower electronic states, and its standard one lowered none of 180 such states. In 139 defects, VASP's r²SCAN levels on the same structures differed by 0.02 eV on average (0.8% of the first layer's HSE06 gap).", "notes": ["In HSE06's charge +4 the stack has rebonded well beyond the defect, and an atom over 5 Å away has moved by over 1 Å. Its energy and levels include that rearrangement.", "In HSE06's charge +4, +3 and +2 the atoms that have moved or rebonded reach nearly or right across the cell, so that form may need its own periodic images. ", "In HSE06 the far atoms' potential fits the model of charge +4 and +3 poorly, so its correction is less sure.", "A level within about 1 eV of an edge of amorphous InGaZnO₄ may be that of a carrier which the glass traps by itself, beside the defect.", "In charge +4 it lies 4.9 Å into the amorphous InGaZnO₄ from interface 2, amorphous InGaZnO₄ over amorphous Al₂O₃.", "In HSE06 the valence band of amorphous Al₂O₃ reaches into the gap of amorphous InGaZnO₄, to 0.09 eV, so a level or a Fermi level under that lies in that band.", "At a level outside the gap of amorphous InGaZnO₄, one of the two charges would in time give its carrier to those bands. It stays at the defect here, since this thin cell's gap is wider or its own atoms hold it."], "conventions": "Edges, levels and orbitals count from each functional's own valence edge of amorphous InGaZnO₄, where that layer comes nearest to the defect. A formation energy has the Fermi level there, and exchanges atoms with graphite. A solid element has its r²SCAN structure, a dense k-mesh, and no spin unless it's Cr, Mn, Fe, Co or Ni. Atoms keep their numbers in the clean stack. The near atoms' places count from the defect's centre, with z across the layers. Each is at its periodic image nearest that, so a bond may cross the cell's edge. An IAO charge is an atom's charge in our DFT code's intrinsic atomic orbitals. A distortion includes any shift of whole layers against each other, which so small a cell can exaggerate.", "band_edges_eV": {"HSE06": {"amorphous InGaZnO₄": {"valence": 0.0, "conduction": 2.62}, "amorphous Al₂O₃": {"valence": 0.09, "conduction": 5.53}}, "HISS": {"amorphous InGaZnO₄": {"valence": 0.0, "conduction": 3.55}, "amorphous Al₂O₃": {"valence": 0.02, "conduction": 6.53}}, "TASK": {"amorphous InGaZnO₄": {"valence": 0.0, "conduction": 2.47}, "amorphous Al₂O₃": {"valence": -0.02, "conduction": 6.1}}, "r²SCAN": {"amorphous InGaZnO₄": {"valence": 0.0, "conduction": 1.51}, "amorphous Al₂O₃": {"valence": 0.06, "conduction": 4.43}}}, "lowest held charges as the Fermi level rises through the gap of amorphous InGaZnO₄": {"HSE06": ["+4", "+2"], "HISS": ["+4", "+2"], "TASK": ["+4", "+2"], "r²SCAN": ["+4", "+2"]}, "charge_transition_levels": [{"charges": "+4/+3", "eV": {"HSE06": 4.19, "HISS": 4.82, "TASK": 3.03, "r²SCAN": 2.97}, "against amorphous InGaZnO₄": {"over the conduction edge": ["HSE06", "HISS", "TASK", "r²SCAN"]}, "in_HSE06": {"both_charges_can_be_the_lowest": false, "mass_weighted_distortion_angstrom_root_u": 18.9, "note": "The two charges differ in their bonds, so the distortion and any relaxation energy include that rebonding, which may have a barrier.", "from the edges of amorphous InGaZnO₄, eV": {"over_valence": 4.19, "under_conduction": -1.56}, "from the edges of amorphous Al₂O₃, eV": {"over_valence": 4.09, "under_conduction": 1.35}, "at the fixed atoms of charge +3": {"vertical_level_eV": -0.26, "relaxation_energy_eV": 4.44}}}, {"charges": "+4/+2", "eV": {"HSE06": 2.42, "HISS": 2.99, "TASK": 1.36, "r²SCAN": 1.38}, "against amorphous InGaZnO₄": {"in the gap": ["HSE06", "HISS", "TASK", "r²SCAN"]}, "in_HSE06": {"both_charges_can_be_the_lowest": true, "mass_weighted_distortion_angstrom_root_u": 31.1, "note": "The two charges differ in their bonds, so the distortion and any relaxation energy include that rebonding, which may have a barrier.", "from the edges of amorphous InGaZnO₄, eV": {"over_valence": 2.42, "under_conduction": 0.2}, "from the edges of amorphous Al₂O₃, eV": {"over_valence": 2.33, "under_conduction": 3.11}}}, {"charges": "+3/+2", "eV": {"HSE06": 0.66, "HISS": 1.17, "TASK": -0.3, "r²SCAN": -0.2}, "against amorphous InGaZnO₄": {"in the gap": ["HSE06", "HISS"], "under the valence edge": ["TASK", "r²SCAN"]}, "in_HSE06": {"both_charges_can_be_the_lowest": false, "mass_weighted_distortion_angstrom_root_u": 24.7, "note": "The two charges differ in their bonds, so the distortion and any relaxation energy include that rebonding, which may have a barrier.", "from the edges of amorphous InGaZnO₄, eV": {"over_valence": 0.66, "under_conduction": 1.96}, "from the edges of amorphous Al₂O₃, eV": {"over_valence": 0.57, "under_conduction": 4.87}}}], "U = E(q+1) + E(q−1) − 2E(q), in eV, by q": {"+3": {"HSE06": -3.52, "HISS": -3.65, "TASK": -3.33, "r²SCAN": -3.17}}, "charge_states": [{"charge": "+4", "formation_energy_eV": {"HSE06": -7.45, "HISS": -9.6, "r²SCAN": -3.56}, "in_HSE06": {"net_spin_moment_mu_B": 0, "atoms": [{"atom": "C271", "bonds_angstrom": {"O265": 1.264, "O67": 1.277, "O203": 1.301}, "bond_angles_degrees": [118.4, 120.0, 121.5], "iao_charge": 0.75}, {"atom": "Ga10", "bonds_angstrom": {"O81": 1.854, "O132": 1.86, "O104": 1.945, "O263": 2.045, "O74": 2.155}, "iao_charge": 1.01, "iao_charge_in_the_clean_stack": 0.95}, {"atom": "O129", "bonds_angstrom": {"Ga13": 1.864, "Zn53": 2.012, "Zn60": 2.084, "Ga18": 2.166}, "bond_angles_degrees": [88.0, 88.2, 91.3, 92.6, 163.7, 179.2], "iao_charge": -1.06, "iao_charge_in_the_clean_stack": -1.01}, {"atom": "In21", "bonds_angstrom": {"O110": 2.048, "O237": 2.067, "O72": 2.123, "O241": 2.181, "O203": 2.213}, "iao_charge": 1.23, "iao_charge_in_the_clean_stack": 1.21}, {"atom": "O67", "bonds_angstrom": {"C271": 1.277, "Zn48": 2.129, "In34": 2.192}, "bond_angles_degrees": [94.8, 128.4, 134.8], "iao_charge": -0.59, "iao_charge_in_the_clean_stack": -0.89}, {"atom": "O265", "bonds_angstrom": {"C271": 1.264, "Ga20": 2.15, "Zn54": 2.191}, "bond_angles_degrees": [114.8, 118.7, 121.7], "iao_charge": -0.6, "iao_charge_in_the_clean_stack": -0.95}, {"atom": "In22", "bonds_angstrom": {"O231": 2.041, "O64": 2.123, "O131": 2.126, "O77": 2.141, "O203": 2.45}, "iao_charge": 1.28, "iao_charge_in_the_clean_stack": 1.23}, {"atom": "O65", "bonds_angstrom": {"Ga19": 1.809, "Zn46": 1.949, "In35": 2.121}, "bond_angles_degrees": [103.2, 117.3, 139.5], "iao_charge": -0.97, "iao_charge_in_the_clean_stack": -0.95}], "new_bonds_angstrom": {"Ga10–O74": 2.16, "Ga16–O88": 2.14, "Ga18–O129": 2.17, "Ga20–O80": 2.02, "In21–O72": 2.12, "In21–O241": 2.18, "In24–O110": 2.29, "In33–O242": 2.22, "In37–O218": 2.18, "In39–O117": 2.14, "Zn41–O78": 2.19, "Zn49–O88": 2.02, "Zn56–O224": 2.01, "Zn59–O224": 2.17, "O67–C271": 1.28, "O124–Al155": 2.02, "Al146–O213": 2.15, "Al187–O249": 1.91, "O203–C271": 1.3, "O265–C271": 1.26}, "broken_bonds_angstrom": {"Ga10–O129": 3.22, "In21–O67": 3.46, "In21–O265": 3.16, "In22–O65": 3.06, "In24–O248": 3.6, "In25–O117": 2.71, "In33–O67": 3.25, "In35–O91": 3.34, "In37–O203": 3.52, "In39–O72": 3.08, "Zn41–O81": 3.47, "Zn41–O132": 2.97, "Zn45–O100": 3.09, "Zn49–O80": 2.71, "Zn50–O224": 3.55, "Zn56–O237": 2.68, "Zn59–O241": 3.19, "O88–Al155": 3.54, "O97–Al187": 2.47, "Al159–O249": 2.39}, "largest_move_of_a_host_atom_angstrom": {"within 5 Å": 1.14, "beyond": 1.35}, "included_correction_for_periodic_images_eV": 1.45, "near_atoms_angstrom": {"O67": [-0.81, -0.46, 0.56], "C271": [0.04, 0.29, 1.15], "O265": [1.27, 0.02, 1.16], "O76": [0.78, -0.28, -1.54], "Zn48": [-0.45, -1.98, -0.89], "O203": [-0.37, 1.33, 1.82], "Ga20": [2.37, 0.13, -0.69], "O77": [0.06, 2.69, -0.91], "In34": [-2.97, -0.36, 0.19], "In28": [0.38, 1.45, -2.71], "O63": [2.75, 1.89, -0.22], "O231": [-2.87, 1.69, 0.4], "O247": [0.12, -3.34, 0.5], "In22": [-1.44, 3.13, 0.55], "O121": [-2.63, -2.19, -0.87], "O87": [3.4, -1.09, 0.07], "O237": [0.27, -1.44, 3.29], "Zn54": [2.14, -1.31, 2.67], "In21": [-0.31, 0.46, 3.85], "O110": [-2.22, 1.17, 4.14], "In35": [-4.57, 2.23, -0.64], "O64": [-2.41, 3.97, 2.24], "O72": [1.38, 1.33, 4.79], "O65": [-3.38, 3.58, -1.77], "Zn46": [-2.19, 3.56, -3.32], "O131": [-1.96, 5.11, -0.03], "O241": [-0.49, -0.25, 5.91], "Ga19": [-3.39, 5.32, -1.27], "O263": [-4.75, 2.69, 4.0], "O132": [-4.52, 0.31, 5.31], "O81": [4.04, 2.08, 5.62], "Zn60": [4.81, 4.07, 3.58], "O104": [-3.37, 2.65, 6.37], "Ga10": [-5.13, 1.98, 5.88], "Zn53": [3.63, 3.87, 6.17], "Ga13": [-4.62, -4.83, 4.71], "O129": [5.05, 5.06, 5.4], "Ga18": [4.79, -4.64, 7.11], "O74": [5.39, 1.65, 7.96]}}, "higher_forms_without_the_electronic_search": {"HSE06": [{"eV_higher": 0.33, "net_spin_moment_mu_B": 0, "new_bonds_angstrom": {"Ga10–O74": 2.13, "Ga18–O129": 2.26, "Ga20–O80": 1.88, "In21–O72": 2.18, "In24–O110": 2.28, "In25–O204": 2.48, "In33–O242": 2.28, "In37–O218": 2.35, "In39–O117": 2.12, "Zn43–O85": 2.1, "Zn44–O104": 2.21, "Zn49–O88": 1.92, "Zn55–O65": 2.21, "O67–C271": 1.27, "O76–C271": 1.3, "O124–Al155": 1.9, "Al187–O249": 1.86, "O265–C271": 1.26}, "broken_bonds_angstrom": {"Ga10–O129": 3.05, "Ga20–O265": 2.46, "In21–O67": 2.52, "In21–O265": 2.52, "In22–O65": 3.34, "In24–O248": 3.41, "In25–O117": 2.77, "In26–O76": 2.91, "In28–O76": 3.15, "In33–O67": 3.13, "In39–O72": 3.18, "Zn41–O81": 2.82, "Zn43–O104": 2.84, "Zn48–O76": 2.75, "Zn49–O80": 2.97, "O88–Al155": 3.34, "O97–Al187": 2.64, "Al159–O249": 2.43, "Al165–O222": 2.73}}], "r²SCAN": [{"eV_higher": 0.27, "net_spin_moment_mu_B": 0, "new_bonds_angstrom": {"Ga10–O74": 2.1, "Ga18–O129": 2.23, "Ga20–O80": 1.88, "In21–O72": 2.18, "In24–O110": 2.27, "In25–O204": 2.48, "In33–O242": 2.29, "In37–O218": 2.35, "In39–O117": 2.15, "Zn43–O85": 2.11, "Zn44–O104": 2.21, "Zn49–O88": 1.92, "Zn55–O65": 2.23, "O67–C271": 1.28, "O76–C271": 1.31, "O124–Al155": 1.9, "Al187–O249": 1.86, "O265–C271": 1.27}, "broken_bonds_angstrom": {"Ga10–O129": 3.01, "Ga20–O265": 2.45, "In21–O265": 2.52, "In22–O65": 3.3, "In24–O248": 3.37, "In25–O117": 2.68, "In26–O76": 2.88, "In28–O76": 3.2, "In33–O67": 3.06, "In39–O72": 3.18, "Zn41–O81": 2.83, "Zn43–O104": 2.73, "Zn48–O76": 2.74, "Zn49–O80": 2.98, "O88–Al155": 3.32, "O97–Al187": 2.65, "Al159–O249": 2.44, "Al165–O222": 2.75}}, {"eV_higher": 0.43, "net_spin_moment_mu_B": 0, "new_bonds_angstrom": {"Ga10–O74": 2.07, "Ga18–O129": 2.22, "Ga20–O80": 1.84, "In21–O72": 2.17, "In24–O110": 2.26, "In33–O242": 2.32, "In37–O218": 2.29, "In39–O117": 2.14, "Zn43–O85": 2.07, "Zn44–O104": 2.21, "Zn49–O88": 2.01, "O67–C271": 1.27, "O76–C271": 1.34, "Al187–O249": 1.91, "O265–C271": 1.24}, "broken_bonds_angstrom": {"Ga10–O129": 3.1, "Ga20–O265": 2.6, "In21–O67": 3.48, "In22–O65": 3.17, "In24–O248": 3.43, "In25–O117": 2.64, "In33–O67": 3.35, "In37–O100": 2.73, "In39–O72": 3.23, "Zn41–O81": 2.86, "Zn43–O104": 2.88, "Zn48–O76": 3.0, "Zn49–O80": 2.96, "Zn54–O265": 2.62, "O97–Al187": 2.55, "Al159–O249": 2.37, "Al165–O222": 2.5}}]}}, {"charge": "+3", "formation_energy_eV": {"HSE06": -3.27, "HISS": -4.79, "r²SCAN": -0.59}, "in_HSE06": {"net_spin_moment_mu_B": 1, "atoms": [{"atom": "C271", "bonds_angstrom": {"O265": 1.221, "O67": 1.261}, "bond_angles_degrees": [129.5], "iao_charge": 0.5}, {"atom": "Ga10", "bonds_angstrom": {"O132": 1.868, "O81": 1.873, "O104": 1.935, "O263": 2.0, "O74": 2.142}, "iao_charge": 0.99, "iao_charge_in_the_clean_stack": 0.95}, {"atom": "O129", "bonds_angstrom": {"Ga13": 1.866, "Zn53": 2.016, "Zn60": 2.065, "Ga18": 2.22}, "bond_angles_degrees": [86.1, 89.4, 90.8, 91.2, 158.4, 173.3], "iao_charge": -1.06, "iao_charge_in_the_clean_stack": -1.01}, {"atom": "Ga20", "bonds_angstrom": {"O87": 1.769, "O63": 1.836, "O76": 1.843, "O80": 1.915}, "bond_angles_degrees": [90.9, 103.2, 111.4, 114.6, 116.0, 117.0], "iao_charge": 1.03, "iao_charge_in_the_clean_stack": 1.04}, {"atom": "O265", "bonds_angstrom": {"C271": 1.221, "Zn54": 2.202}, "bond_angles_degrees": [134.9], "iao_charge": -0.49, "iao_charge_in_the_clean_stack": -0.95}, {"atom": "In21", "bonds_angstrom": {"O203": 2.052, "O110": 2.073, "O237": 2.106, "O72": 2.12}, "bond_angles_degrees": [93.9, 94.6, 98.2, 113.2, 116.3, 137.4], "iao_charge": 1.2, "iao_charge_in_the_clean_stack": 1.21}, {"atom": "O67", "bonds_angstrom": {"C271": 1.261, "In34": 2.207}, "bond_angles_degrees": [123.8], "iao_charge": -0.52, "iao_charge_in_the_clean_stack": -0.89}, {"atom": "In22", "bonds_angstrom": {"O231": 2.049, "O203": 2.113, "O131": 2.138, "O64": 2.17, "O77": 2.259}, "iao_charge": 1.24, "iao_charge_in_the_clean_stack": 1.23}], "new_bonds_angstrom": {"Ga10–O74": 2.14, "Ga16–O88": 2.23, "Ga18–O129": 2.22, "Ga20–O80": 1.91, "In21–O72": 2.12, "In24–O110": 2.3, "In33–O242": 2.33, "In37–O218": 2.37, "In39–O117": 2.15, "Zn43–O85": 2.09, "Zn44–O104": 2.17, "Zn49–O88": 1.96, "O67–C271": 1.26, "O124–Al155": 2.01, "Al146–O213": 2.21, "Al187–O249": 1.91, "O265–C271": 1.22}, "broken_bonds_angstrom": {"Ga10–O129": 3.05, "Ga20–O265": 2.54, "In21–O67": 3.19, "In21–O265": 2.71, "In22–O65": 3.31, "In24–O248": 3.46, "In25–O117": 2.7, "In33–O67": 2.84, "In35–O91": 2.69, "In39–O72": 3.08, "Zn41–O81": 2.85, "Zn43–O104": 2.82, "Zn48–O76": 2.79, "Zn49–O80": 2.85, "O88–Al155": 3.46, "O97–Al187": 2.48, "Al159–O249": 2.38}, "largest_move_of_a_host_atom_angstrom": {"within 5 Å": 1.29, "beyond": 0.87}, "hirshfeld_spins": {"C271": 0.52, "O67": 0.14, "O265": 0.14}, "hyperfine_couplings_MHz": [{"atom": "C271", "isotope": "C-13", "isotropic": 614.1, "principal_values": [558.8, 567.1, 716.4]}, {"atom": "O265", "isotope": "O-17", "isotropic": -70.1, "principal_values": [-122.1, -47.8, -40.5]}, {"atom": "O67", "isotope": "O-17", "isotropic": -59.2, "principal_values": [-109.0, -37.1, -31.5]}, {"atom": "O76", "isotope": "O-17", "isotropic": -39.7, "principal_values": [-54.4, -32.4, -32.2]}], "localised_orbitals": [{"eV": 0.37, "spin": "up", "filling": 1.0, "share_on_the_near_atoms": 0.91, "largest_shares": {"C271": 0.4, "O265": 0.17, "O67": 0.15, "O76": 0.08}}], "included_correction_for_periodic_images_eV": 0.9, "near_atoms_angstrom": {"C271": [0.03, -0.03, 0.69], "O67": [-0.9, -0.89, 0.72], "O76": [0.8, -0.21, -1.46], "O265": [1.08, -0.01, 1.3], "Ga20": [2.48, 0.21, -0.81], "Zn48": [-0.7, -2.5, -0.92], "O77": [-0.01, 2.76, -1.0], "In34": [-3.0, -0.44, 0.21], "In28": [0.36, 1.47, -2.68], "O203": [-0.12, 2.3, 2.25], "O231": [-2.82, 1.59, 0.41], "O63": [2.7, 1.94, -0.23], "In22": [-1.41, 3.04, 0.75], "O87": [3.29, -1.01, 0.18], "O247": [0.12, -3.49, 0.52], "In21": [-0.41, 0.67, 3.46], "O121": [-2.72, -2.28, -0.88], "Zn54": [2.03, -1.3, 2.81], "O237": [0.12, -1.36, 3.48], "O80": [3.25, -0.05, -2.55], "O110": [-2.34, 1.12, 4.1], "O72": [1.08, 1.23, 4.86], "O64": [-2.58, 3.95, 2.33], "O131": [-1.94, 4.99, 0.05], "O263": [-4.93, 2.74, 4.0], "O81": [3.82, 2.09, 5.68], "O132": [-4.95, 0.32, 5.18], "Zn60": [4.64, 4.17, 3.57], "O104": [-3.49, 2.48, 6.3], "Zn53": [3.48, 3.91, 6.19], "Ga10": [-5.32, 2.04, 5.83], "Ga13": [-4.72, -4.86, 4.71], "O129": [5.01, 4.98, 5.43], "O74": [5.39, 1.64, 7.91], "Ga18": [4.75, -4.69, 7.2]}}}, {"charge": "+2", "formation_energy_eV": {"HSE06": -2.61, "HISS": -3.62, "r²SCAN": -0.8}, "in_HSE06": {"net_spin_moment_mu_B": 0, "atoms": [{"atom": "C271", "bonds_angstrom": {"O76": 1.266, "O67": 1.275, "Ga20": 1.984}, "bond_angles_degrees": [117.8, 119.7, 122.1], "iao_charge": 0.33}, {"atom": "Ga20", "bonds_angstrom": {"O265": 1.819, "O87": 1.824, "O63": 1.892, "C271": 1.984}, "bond_angles_degrees": [106.8, 107.8, 108.9, 109.2, 111.3, 112.7], "iao_charge": 0.88, "iao_charge_in_the_clean_stack": 1.04}, {"atom": "O76", "bonds_angstrom": {"C271": 1.266, "In28": 2.358}, "bond_angles_degrees": [120.3], "iao_charge": -0.53, "iao_charge_in_the_clean_stack": -0.89}, {"atom": "In21", "bonds_angstrom": {"O110": 2.081, "O203": 2.131, "O237": 2.179, "O72": 2.199, "O265": 2.219}, "iao_charge": 1.22, "iao_charge_in_the_clean_stack": 1.21}, {"atom": "O67", "bonds_angstrom": {"C271": 1.275, "In34": 2.221}, "bond_angles_degrees": [117.0], "iao_charge": -0.47, "iao_charge_in_the_clean_stack": -0.89}, {"atom": "In22", "bonds_angstrom": {"O231": 2.046, "O203": 2.095, "O131": 2.13, "O64": 2.145, "O77": 2.236}, "iao_charge": 1.25, "iao_charge_in_the_clean_stack": 1.23}, {"atom": "O65", "bonds_angstrom": {"Ga19": 1.818, "Zn46": 1.95, "In35": 2.206}, "bond_angles_degrees": [99.3, 124.4, 135.1], "iao_charge": -0.99, "iao_charge_in_the_clean_stack": -0.95}, {"atom": "In25", "bonds_angstrom": {"O106": 2.109, "O225": 2.116, "O122": 2.168, "O229": 2.177}, "bond_angles_degrees": [78.3, 91.3, 92.6, 112.5, 120.5, 126.5], "iao_charge": 1.33, "iao_charge_in_the_clean_stack": 1.31}], "new_bonds_angstrom": {"Ga1–O265": 2.09, "Ga20–C271": 1.98, "In21–O72": 2.2, "In33–O242": 2.32, "In37–O218": 2.43, "In39–O117": 2.18, "O67–C271": 1.28, "O76–C271": 1.27, "Al187–O249": 2.0}, "broken_bonds_angstrom": {"Ga20–O76": 2.86, "In21–O67": 2.55, "In22–O65": 3.19, "In25–O117": 2.67, "In26–O76": 3.11, "In33–O67": 3.26, "In37–O100": 2.68, "In39–O72": 3.1, "O97–Al187": 2.37}, "largest_move_of_a_host_atom_angstrom": {"within 5 Å": 0.89, "beyond": 0.58}, "localised_orbitals": [{"eV": 4.68, "spin": "both", "filling": 0.0, "share_on_the_near_atoms": 0.59, "largest_shares": {"C271": 0.26, "O76": 0.09, "O67": 0.09}}], "included_correction_for_periodic_images_eV": 0.4, "near_atoms_angstrom": {"C271": [0.0, 0.0, 0.0], "O76": [-0.33, -0.13, -1.22], "O67": [-0.85, -0.27, 0.92], "Ga20": [1.86, 0.41, 0.55], "Zn48": [-0.79, -2.46, -1.1], "O77": [-0.13, 2.73, -1.1], "In34": [-2.98, -0.35, 0.32], "O265": [1.86, 0.51, 2.37], "O87": [3.01, -0.91, 0.03], "In28": [0.28, 1.51, -2.79], "O203": [-0.09, 2.43, 2.09], "O63": [2.49, 2.04, -0.16], "O247": [0.05, -3.2, 0.48], "In21": [-0.19, 0.62, 3.21], "O231": [-2.88, 1.7, 0.43], "In22": [-1.44, 3.14, 0.66], "O121": [-2.75, -2.19, -0.89], "O237": [0.29, -1.49, 3.5], "O110": [-2.0, 1.09, 4.13], "O72": [1.18, 1.19, 4.83], "In35": [-4.68, 2.21, -0.44], "O64": [-2.45, 4.11, 2.28], "Zn46": [-2.36, 3.51, -3.22], "O65": [-3.56, 3.65, -1.68], "O131": [-1.89, 5.11, 0.0], "Ga19": [-3.24, 5.38, -1.22], "O225": [0.44, 2.33, 10.87], "O106": [-1.23, 5.48, 10.01], "In25": [0.21, 4.42, 11.13], "O122": [-1.28, 3.64, 12.5], "O229": [1.4, 5.19, 12.78]}}, "higher_forms_without_the_electronic_search": {"r²SCAN": [{"eV_higher": 0.05, "net_spin_moment_mu_B": 0, "new_bonds_angstrom": {"Ga10–O74": 2.12, "Ga18–O129": 2.23, "In21–O72": 2.24, "In21–C271": 2.27, "In24–O110": 2.33, "In33–O242": 2.27, "In34–O135": 2.12, "In37–O218": 2.38, "In39–O117": 2.19, "Zn43–O85": 2.29, "Zn44–O104": 2.19, "O67–C271": 1.26, "O195–C271": 1.32}, "broken_bonds_angstrom": {"Ga10–O129": 2.9, "In21–O67": 2.93, "In22–O65": 2.96, "In24–O248": 3.14, "In25–O117": 2.63, "In33–O67": 2.91, "In34–O195": 3.25, "In37–O100": 2.61, "In39–O72": 3.15, "Zn41–O81": 2.75}}, {"eV_higher": 0.38, "net_spin_moment_mu_B": 0, "new_bonds_angstrom": {"Ga10–O74": 2.13, "Ga16–O88": 2.17, "Ga18–O129": 2.23, "Ga20–O80": 2.25, "In21–O72": 2.17, "In21–C271": 2.18, "In24–O110": 2.3, "In33–O242": 2.26, "In37–O218": 2.35, "In39–O117": 2.18, "Zn43–O85": 2.13, "Zn44–O104": 2.15, "Zn49–O88": 2.01, "O67–C271": 1.28, "O124–Al155": 2.08, "Al187–O249": 1.96, "O265–C271": 1.28}, "broken_bonds_angstrom": {"Ga10–O129": 3.0, "In21–O67": 3.16, "In21–O265": 2.85, "In22–O65": 3.2, "In24–O248": 3.39, "In25–O117": 2.59, "In33–O67": 3.1, "In35–O91": 2.69, "In39–O72": 3.16, "Zn41–O81": 2.8, "Zn43–O104": 2.68, "Zn49–O80": 2.59, "O88–Al155": 3.41, "O97–Al187": 2.35, "Al159–O249": 2.31}}, {"eV_higher": 0.48, "net_spin_moment_mu_B": 0, "new_bonds_angstrom": {"Ga1–O265": 2.05, "Ga20–O67": 1.94, "In21–O72": 2.2, "In24–O110": 2.38, "In24–O231": 2.47, "In33–O242": 2.33, "In34–C271": 2.27, "In39–O117": 2.24, "Zn48–O128": 2.16, "O67–C271": 1.28, "O76–C271": 1.27, "Al170–O222": 2.21, "Al187–O249": 1.93}, "broken_bonds_angstrom": {"Ga20–O76": 2.69, "In21–O67": 2.61, "In24–O248": 3.59, "In25–O117": 2.52, "In33–O67": 3.5, "In34–O67": 2.92, "In39–O72": 2.98, "Zn48–O76": 2.95, "O97–Al187": 2.53, "Al165–O222": 2.72}}, {"eV_higher": 0.77, "net_spin_moment_mu_B": 0, "new_bonds_angstrom": {"Ga1–O265": 2.24, "Ga20–O67": 1.89, "In21–O72": 2.18, "In24–O110": 2.39, "In24–O231": 2.45, "In28–C271": 2.24, "In33–O242": 2.3, "In34–O76": 2.12, "In39–O117": 2.27, "Zn48–O128": 2.26, "O67–C271": 1.3, "O76–C271": 1.25, "Al146–O213": 2.2, "Al187–O249": 1.96}, "broken_bonds_angstrom": {"Ga20–O76": 3.88, "In21–O67": 3.41, "In24–O248": 3.55, "In26–O76": 4.19, "In28–O76": 2.78, "In30–O242": 2.72, "In33–O67": 3.93, "In34–O67": 3.12, "In39–O72": 3.01, "Zn48–O76": 3.08, "O97–Al187": 2.52}}, {"eV_higher": 0.88, "net_spin_moment_mu_B": 0, "new_bonds_angstrom": {"Ga1–O265": 2.18, "In21–O72": 2.21, "In33–O242": 2.32, "In37–O218": 2.44, "In39–O117": 2.19, "Zn48–C271": 2.03, "O67–C271": 1.28, "O76–C271": 1.31, "Al170–O222": 2.2, "Al187–O249": 1.93}, "broken_bonds_angstrom": {"In22–O65": 2.95, "In25–O117": 2.65, "In26–O76": 2.79, "In28–O76": 2.66, "In33–O67": 3.26, "In37–O100": 2.64, "In39–O72": 3.1, "Zn48–O76": 2.84, "O97–Al187": 2.55, "Al165–O222": 2.74}}, {"eV_higher": 1.03, "net_spin_moment_mu_B": 0, "new_bonds_angstrom": {"Ga1–O265": 1.96, "Ga20–C271": 1.98, "In21–O72": 2.19, "In33–O242": 2.26, "O67–C271": 1.28, "Al146–O213": 2.14, "O203–C271": 1.31}, "broken_bonds_angstrom": {"Ga20–O265": 2.57, "In21–O67": 2.58, "In21–O203": 2.73, "In30–O242": 2.91, "In33–O67": 3.3}}]}}], "charges_tried_and_not_held": {"r²SCAN": {"+1": "an electron lay in the stack's own empty states, wholly or in part", "0": "an electron lay in the stack's own empty states, wholly or in part"}}, "agreement_of_the_functionals": {"formation_energies_of_one_sign": "3 of 3"}, "run_times": ["r²SCAN relaxation in our DFT code (270 atoms): 71 s on 16 vCPUs (AMD EPYC).", "search of the defect's forms with the learned potential PET-MAD, 2 runs (271 atoms): 347 to 354 s each on 16 vCPUs (Intel Xeon).", "r²SCAN single point with a search for lower states in our DFT code (270 atoms): 135 s on 16 vCPUs (AMD EPYC).", "r²SCAN rough single points on the proposed forms in our DFT code, 8 runs (271 atoms): 121 to 170 s each on 16 vCPUs (AMD EPYC 9755, Intel Xeon 6975P-C).", "r²SCAN relaxation in our DFT code, 19 runs (270 to 271 atoms): 14 to 41 s each on one H100.", "relaxations with a learned potential, and not DFT, 4 runs (271 atoms): 12 to 22 s each on one shared H100.", "r²SCAN single point with a search for lower states in our DFT code, 4 runs (271 atoms): 13 to 14 s each on one H100.", "HSE06 relaxation in our DFT code (270 atoms): 19 s on one H200.", "HSE06 single point with a search for lower states in our DFT code (270 atoms): 35 s on one H200.", "HSE06 relaxation in our DFT code, 7 runs (271 to 541 atoms): 22 to 108 s each on one H100.", "HSE06 single point with a search for lower states in our DFT code, 4 runs (271 atoms): 39 to 207 s each on one H100.", "HISS single point with a search for lower states in our DFT code, 4 runs (270 to 271 atoms): 63 to 83 s each on one H100.", "TASK single point with a search for lower states in our DFT code, 3 runs (271 atoms): 14 to 20 s each on one H100.", "TASK single point with a search for lower states in our DFT code (270 atoms): 129 s on 16 vCPUs (AMD EPYC).", "HSE06 relaxation in our DFT code (540 atoms): 555 s on 60 vCPUs (Intel Xeon)."]}